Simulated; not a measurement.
{"material": "amorphous Si₉₃Mg₇ oxynitride with 40% N", "nominal_atomic_percent": {"Mg": 2.68, "N": 24.66, "O": 37.0, "Si": 35.65}, "how_its_cells_were_made": "The learned potential PET-MAD-S 1.6 cooled 6 melts of about 100 atoms (starting temperature 3900 to 4200 K) at 87 to 92 K/ps, with its pressure corrected to DFT's, to 45% of their starting temperature, and then to 300 K in a few ps. VASP, in r²SCAN+rVV10 without spin, then relaxed each glass's atoms and volume at 0 K. Springs kept the hot anions from pairing. So fast a quench leaves more disorder than a real glass has, and the composition may really crystallise or unmix.", "cell": "Number 4 of 6. One cell's values scatter about the glass's.", "atoms_in_the_cell": {"Mg": 3, "N": 24, "O": 37, "Si": 35}, "structure": {"method": "A learned potential's quench, last relaxed in r²SCAN+rVV10 by our DFT code.", "cubic_cell_side_angstrom": 10.67, "positions_angstrom": {"Mg": [[6.39, 7.42, 9.34], [7.5, 7.37, 6.47], [8.0, 2.17, 7.23]], "N": [[7.98, 1.1, 5.32], [3.52, 8.82, 5.7], [1.6, 4.68, 6.78], [1.12, 9.99, 6.85], [1.51, 9.91, 9.84], [2.52, 1.71, 10.64], [9.75, 7.34, 3.57], [0.94, 2.14, 5.67], [3.48, 0.79, 6.31], [9.58, 3.5, 7.25], [3.38, 9.83, 0.91], [10.56, 5.58, 8.77], [5.97, 7.36, 5.06], [9.17, 7.92, 1.14], [4.77, 7.41, 0.01], [0.98, 9.23, 2.13], [7.49, 9.31, 6.89], [3.73, 6.13, 6.3], [10.02, 8.39, 8.97], [2.98, 5.98, 9.06], [9.65, 2.9, 4.05], [1.36, 7.19, 5.28], [7.36, 9.18, 9.71], [10.31, 2.38, 9.69]], "O": [[10.4, 0.14, 4.15], [4.71, 1.51, 1.48], [5.55, 5.46, 3.07], [7.92, 1.82, 0.08], [3.19, 3.39, 2.06], [5.37, 5.05, 8.41], [1.96, 7.56, 0.19], [8.19, 1.07, 2.84], [6.83, 2.96, 8.54], [3.62, 0.09, 3.57], [2.65, 5.08, 4.05], [7.97, 6.67, 8.32], [0.8, 4.66, 2.31], [6.92, 3.36, 3.81], [1.69, 7.88, 7.8], [5.62, 9.79, 1.83], [4.37, 7.79, 2.72], [9.58, 10.43, 0.03], [8.52, 0.65, 8.48], [0.87, 2.11, 2.74], [6.06, 0.53, 7.73], [4.01, 0.05, 8.95], [4.69, 3.44, 10.38], [1.69, 3.88, 9.43], [10.5, 5.03, 5.03], [6.8, 3.91, 1.22], [8.52, 4.35, 9.9], [6.91, 7.61, 2.54], [8.0, 9.43, 4.3], [9.55, 7.06, 6.43], [3.04, 5.71, 1.32], [4.34, 2.58, 7.99], [8.18, 5.44, 2.72], [5.63, 10.41, 5.03], [5.14, 7.48, 7.69], [1.7, 1.56, 8.17], [9.37, 3.42, 1.46]], "Si": [[0.25, 1.7, 4.21], [2.93, 0.13, 10.12], [2.3, 5.69, 5.53], [0.84, 9.14, 8.46], [10.42, 6.66, 5.06], [1.76, 0.96, 6.68], [8.95, 8.95, 10.3], [4.5, 1.0, 7.71], [5.39, 3.47, 8.88], [8.07, 2.27, 4.01], [5.65, 7.07, 3.44], [1.34, 2.33, 9.54], [8.12, 3.37, 0.45], [8.39, 7.03, 2.46], [2.44, 4.75, 2.46], [10.43, 8.21, 2.28], [4.72, 8.52, 1.26], [1.55, 5.18, 8.46], [10.49, 3.4, 2.57], [8.8, 0.09, 3.99], [7.3, 10.14, 8.31], [9.15, 1.13, 9.94], [4.03, 10.37, 5.12], [3.77, 2.62, 0.76], [6.81, 4.55, 2.7], [1.91, 8.51, 6.27], [0.19, 3.78, 6.17], [1.76, 9.07, 0.7], [4.64, 7.56, 6.03], [9.73, 3.98, 8.86], [9.57, 6.88, 8.19], [4.22, 6.06, 7.93], [7.13, 10.2, 5.55], [4.33, 0.09, 2.11], [3.26, 6.6, 10.65]]}}, "density": {"method": "The volume that VASP's r²SCAN+rVV10 gave after the learned potential's quench.", "known_error": "It was 4% from the measured density (root mean square) in 45 oxide glasses and dense films.", "g_per_cm3": 2.71}, "thermal_conductivity": {"method": "Calculated by the harmonic theory of Allen and Feldman, in r²SCAN+rVV10 without spin, by our plane-wave PAW DFT code. That relaxed the cell's atoms again at its volume, to 0.003 eV/Å, and found its force constants by perturbation theory, at 500 eV and Γ. They were interpolated to 4×4×4 wavevectors, with the long-ranged forces of the Born charges. A mode's diffusivity sums its couplings to the others by the heat flux, and we gave that sum's delta function a Gaussian's standard deviation of 1.7 meV, which is four spacings of the lower half of the modes. The modes have Bose–Einstein statistics, and the structure is frozen at every temperature. Anharmonicity, the long free paths of sound waves, any electrons' heat and a film's interfaces are left out.", "known_error": "It usually reads low, and it failed its check on films. For about 55 bulk oxide glasses at room temperature, it gave a median 0.8 of the measured value, and 0.65 to 1.1 for eight in ten. About a quarter of those were measured as diffusivities, which we multiplied by our own heat capacities. For 19 oxide and nitride films the median was 0.8 too, but that range was 0.5 to 1.6, and it predicted the changes between one laboratory's films no better than assuming none. In–Zn and In–Ga–Zn oxides read 0.45 to 0.75, and no oxide of Hf or Zr could be checked. Other temperatures are nearly unchecked, and the cold values can be much lower still, as Si₃N₄'s was at 100 K.", "at_300_k_w_per_m_k": 1.05, "along_x_y_and_z_at_300_k_w_per_m_k": [0.942, 1.08, 1.14], "by_temperature_w_per_m_k": {"100 K": 0.449, "150 K": 0.677, "200 K": 0.842, "250 K": 0.962, "300 K": 1.05, "400 K": 1.18, "500 K": 1.25, "600 K": 1.3}}, "dielectric_response": {"method": "Perturbation theory in r²SCAN+rVV10 by our DFT code, on a shifted 2×2×2 mesh, with the ions' part from the harmonic modes at Γ. One soft mode can dominate that part in a cell.", "known_error": "These weren't themselves checked against measurements. In 356 oxide cells both constants were a median 2% above those of a method in VASP, whose static constant erred by about 25% against measured oxides. That one was 1.6 to 1.8 times too high for five of nine films with much La or Zr, and only 0.4 to 0.6 of the four highest measured constants, those of Nb₂O₅, SrTa₂O₆, LaLuO₃ and a bismuth borate.", "electronic_dielectric_constant": 2.95, "static_dielectric_constant": 5.94, "mean_born_charges_e": {"Mg": 2.06, "N": -2.11, "O": -1.78, "Si": 3.15}}, "run_times": ["r²SCAN+rVV10 relaxation, perturbation theory with a field and Allen–Feldman sums in our DFT code (99 atoms): 403 s on 16 vCPUs (AMD EPYC)."]}